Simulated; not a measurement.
{"formula": "NaY(PO4)F", "space_group": "C2/m", "property": "Seebeck coefficient against doping and temperature", "of": {"carriers": "electrons"}, "method": {"name": "Boltzmann equation at a constant relaxation time, on HSE06's bands with spin–orbit coupling, as our own script fitted them to its levels and r²SCAN's", "program": "The DFT code and BoltzTraP2 26.3.1", "known_error": "In our only tests with gaps over 1 eV in r²SCAN, on three oxides and TiCoSb, whose gaps reach 2.2 eV, it fell short of all 14 measured coefficients, typically by a third."}, "notes": ["BoltzTraP2 interpolated the bands from 142 k-points that symmetry leaves distinct, and misses further points near the edges by about 2 meV.", "Each mass is that of one parabolic band with as many electrons and the same conductivity or Seebeck coefficient.", "The values without an axis are for grains of all orientations side by side. In so low a symmetry the axes are the conductivity's principal ones, which are found anew at each doping and temperature.", "While one sign of carrier conducts, the coefficient depends on how the relaxation time changes with energy, and not on its length. The second set of values has scattering in proportion to the density of states, which in doped crystals missed measurements by more, nearly always falling short, and sometimes had the wrong sign.", "The highest power factor is sought among the dopings of 10¹⁷ to 10²¹ per cm³ that give the coefficient the carriers' own sign, and leave the Fermi level within 0.5 eV of the gap.", "Doping only moves the Fermi level in the static crystal's bands, which is crude at 10²¹ per cm³. Phonon drag and polarons are left out, and whether the crystal can be so doped or so heated isn't calculated.", "The remaining notes are on the crystal's structure and ground state.", "The gap in r²SCAN is typically 20 to 30% too narrow, by our tests."], "caution": "Some of these results are doubtful; see the notes after them.", "structure": {"cell": {"a": 8.916, "b": 6.936, "c": 6.472, "beta": 105.99}, "sites": [["Na", "4g", 0, 0.205, 0], ["Y", "4i", 0.2172, 0, 0.6175], ["P", "4i", 0.346, 0, 0.2233], ["O", "4i", 0.2411, 0, 0.992], ["O", "4i", 0.4821, 0, 0.7744], ["O", "8j", 0.1938, 0.3243, 0.6544], ["F", "4i", 0.0192, 0, 0.3096]], "relaxed_in": "r²SCAN", "starting_structure": "a calculated one from the Materials Project"}, "values": {"net_doping_per_cm3": [1e+18, 1e+19, 1e+20, 1e+21], "seebeck_coefficient_microvolt_per_K": {"300 K": [-407, -216, -72, null], "600 K": [-500, -304, -133, null], "900 K": [-556, -359, -176, null]}, "seebeck_coefficient_with_scattering_by_density_of_states_microvolt_per_K": {"300 K": [-358, -172, -45, null], "600 K": [-449, -255, -96, null], "900 K": [-506, -310, -136, null]}, "seebeck_coefficient_by_axis_microvolt_per_K": {"best conducting": {"300 K": [-406, -215, -73, null], "600 K": [-500, -305, -134, null], "900 K": [-558, -361, -178, null]}, "second": {"300 K": [-407, -216, -73, null], "600 K": [-501, -306, -134, null], "900 K": [-557, -360, -176, null]}, "third": {"300 K": [-408, -216, -69, null], "600 K": [-498, -302, -129, null], "900 K": [-553, -356, -173, null]}}, "conductivity_over_relaxation_time_1e18_per_ohm_m_s": {"300 K": [0.054, 0.54, 5.0, null], "600 K": [0.052, 0.52, 5.0, null], "900 K": [0.051, 0.51, 5.0, null]}, "conductivity_over_relaxation_time_by_axis_1e18_per_ohm_m_s": {"best conducting": {"300 K": [0.059, 0.59, 5.5, null], "600 K": [0.057, 0.57, 5.5, null], "900 K": [0.056, 0.56, 5.5, null]}, "second": {"300 K": [0.053, 0.53, 5.0, null], "600 K": [0.052, 0.52, 5.1, null], "900 K": [0.051, 0.51, 5.0, null]}, "third": {"300 K": [0.05, 0.49, 4.6, null], "600 K": [0.048, 0.47, 4.5, null], "900 K": [0.046, 0.46, 4.5, null]}}, "fermi_level_above_the_conduction_band_bottom_eV": {"300 K": [-0.06, 0.01, 0.14, null], "600 K": [-0.17, -0.04, 0.13, null], "900 K": [-0.31, -0.12, 0.1, null]}, "conductivity_mass_in_electron_masses": {"300 K": [0.52, 0.52, 0.56, null], "600 K": [0.54, 0.54, 0.56, null], "900 K": [0.55, 0.55, 0.56, null]}, "seebeck_mass_in_electron_masses": {"300 K": [0.51, 0.51, 0.53, null], "600 K": [0.52, 0.53, 0.55, null], "900 K": [0.54, 0.54, 0.56, null]}, "highest_power_factor_over_relaxation_time_1e10_W_per_m_K2_s": {"300 K": 2.9, "600 K": 9.1, "900 K": 16}, "doping_at_that_power_factor_per_cm3": {"300 K": 3e+19, "600 K": 2e+20, "900 K": 2e+20}, "seebeck_coefficient_at_that_power_factor_microvolt_per_K": {"300 K": -136, "600 K": -103, "900 K": -134}, "gap_of_these_bands_eV": 7.53}, "ground_state": {"method": "r²SCAN", "program": "dft", "energy_above_hull_meV_per_atom": 2, "magnetic_order": "none"}, "notes_on_the_results": {"notes": ["The bands are r²SCAN's, corrected by a fit to HSE06's own levels at 42 k-points. Near the edges the fit misses a point that is left out of it by about 4 meV, on average.", "The bands have a gap of 7.53 eV, against a gap of 6.44 eV in r²SCAN with spin–orbit coupling.", "Within 0.3 eV of their bottom, the conduction bands have minima at Γ (one valley).", "A null Seebeck coefficient at one doping is where the Fermi level would lie over 0.5 eV beyond the gap, which wasn't calculated."]}, "run_times": {"this_property": ["r²SCAN+SOC single point with band energies, 5 runs (16 atoms, 48 k-points): from 10 s (bands at 5 k-points) to 33 s (bands at 97 k-points) on 16 vCPUs (Intel Xeon), summing to 96 s.", "Gaussian-process model of a hybrid's correction to the bands, 3 runs: 2 s each on 4 vCPUs (AMD EPYC), summing to 6 s.", "HSE06+SOC single point with band energies, 2 runs (16 atoms, 18 k-points, light settings): 85 s (bands at 15 k-points) and 2.6 min (bands at 19 k-points) on 16 vCPUs (Intel Xeon).", "BoltzTraP2, band interpolation and Boltzmann transport (16 atoms, 10 bands, 142 irreducible k-points): 8 s on 4 vCPUs (AMD EPYC).", "BoltzTraP2, band interpolation and search for valleys (16 atoms, 10 bands, 142 irreducible k-points): 5 s on 4 vCPUs (AMD EPYC).", "Together these used 91 vCPU-minutes."]}}